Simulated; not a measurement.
{"material": "Mg(0001) on Mg-ended MgB₂(0001) (aluminium diboride structure)", "family": "metal films on borides", "design": {"metal": "Mg(0001)", "substrate": "MgB2(0001):Mg"}, "interface": "Mg(0001) on Mg-ended MgB₂(0001) (aluminium diboride structure)", "metal_structure": "hcp", "model": "A clean film on a clean face, at 0 K. It is strained to a common cell with at least six of its atoms to a layer, and never to a smaller one or a multiple of that, even where the two lattices match, so it usually meets the face at many different sites. The work of adhesion is the work to part them, or twice the metal's surface energy if that is less. The contact angle follows from it by the Young–Dupré equation.", "method": "r²SCAN+rVV10 with PAW at 450 eV, in the DFT code. The learned potential PET-MAD searched for the face's reconstruction and the film's placing, and DFT relaxed the lowest that it found, with the ceramic's lower half held and the film's outer layers rigid. There is no dipole correction. Each material's crystal and surface energy, and an insulator's band edges, were calculated once beforehand, and aren't among this design's timed runs.", "check_against_measurements": {"summary": "The work of adhesion was compared with published wetting, mostly read at second hand (Samsonov 1973, Passerone 2006 and 2007, and others). Nearly all is of liquid drops, whose works were divided by 0.78, the median ratio of the liquids' measured tensions to the calculated surface energies. On 18 pairs, changes were 1.21 J/m² off, against 1.36 for predicting none. All 18 were calculated to wet fully, though 13 were measured at over 90°, perhaps on oxidised faces. Each value is then twice the metal's surface energy, whatever the substrate. With one disputed pair, Cu on TiB₂, the method is no better than predicting no change. The height is unchecked. Those pairs are all on TiB₂, ZrB₂ and HfB₂, so the other borides are unchecked, as are films of Sb, Bi and compounds.", "properties": {"work of adhesion": {"bar": "missed, with an error in a change of 1.21 J/m² where at most 0.45 was allowed, and 55% of signs right where 80% were needed", "least_change_taken_as_resolved": "1.3 J/m²"}}}, "known_limit": "The work to part is the strained film's, while the metal's surface energy is the unstrained one. The contact angle, the cap on the work of adhesion and any interface energy therefore mix the two, and may be biased where the strain changes the film's area by over 5%, as it does in this cell. The size of that bias wasn't calculated.", "warnings": ["This face's ending names its highest atoms, or an ionic crystal's highest cation, which needn't make up its whole outer plane."], "work_of_adhesion_J_per_m2": 1.33, "work_to_part_J_per_m2": 1.5, "work_to_part_before_sides_relax_J_per_m2": 1.54, "work_to_part_by_PET_MAD_J_per_m2": 1.29, "given_back_as_sides_relax_J_per_m2": {"film": 0.02, "ceramic": 0.01}, "contact_angle_degrees": 0, "metal_surface_energy_J_per_m2": 0.66, "ceramic_surface_energy_mean_of_both_faces_J_per_m2": 2.31, "first_layer_above_highest_ceramic_atom_angstrom": 2.72, "first_layer_to_nearest_ceramic_atom": {"Mg–Mg": {"least_angstrom": 2.9, "mean_angstrom": 3.0, "film_atoms": 7, "film_atoms_near_the_least": 7, "near_means_within_angstrom": 0.35}, "Mg–B": {"least_angstrom": 4.33, "mean_angstrom": 4.45, "film_atoms": 7, "film_atoms_near_the_least": 7, "near_means_within_angstrom": 0.35}}, "in_the_top_angstrom_of_a_cell_of_the_bare_face": "1 Mg", "area_angstrom2": 57.0, "film_principal_strains": [-0.0365, -0.0366], "angle_as_laid_between_film_shortest_in_plane_bond_and_face_shortest_repeat_degrees": 21.8, "k_mesh": [4, 4, 1], "crystals": ["MgB₂ is indexed in P6/mmm, with a = 3.067 Å, c = 3.504 Å, as DFT relaxed it. It started from the Crystallography Open Database's entry 1000026, which PET-MAD relaxed first."], "structure_relaxed_by_PET_MAD": {"cell_angstrom": [[-1.534, 7.97, 0.0], [-7.669, 2.657, 0.0], [0.0, 0.0, 30.175]], "elements": ["Mg", "Mg", "Mg", "Mg", "Mg", "Mg", "Mg", "B", "B", "B", "B", "B", "B", "B", "B", "B", "B", "B", "B", "B", "B", "Mg", "Mg", "Mg", "Mg", "Mg", "Mg", "Mg", "B", "B", "B", "B", "B", "B", "B", "B", "B", "B", "B", "B", "B", "B", "Mg", "Mg", "Mg", "Mg", "Mg", "Mg", "Mg", "B", "B", "B", "B", "B", "B", "B", "B", "B", "B", "B", "B", "B", "B", "Mg", "Mg", "Mg", "Mg", "Mg", "Mg", "Mg", "Mg", "Mg", "Mg", "Mg", "Mg", "Mg", "Mg", "Mg", "Mg", "Mg", "Mg", "Mg", "Mg", "Mg", "Mg", "Mg", "Mg", "Mg", "Mg", "Mg", "Mg"], "positions_angstrom": [[-7.649, 7.932, 14.094], [-4.613, 7.97, 14.1], [-6.129, 5.323, 14.092], [-3.026, 5.316, 14.08], [-4.631, 2.684, 14.078], [-1.559, 2.615, 14.077], [-9.19, 10.618, 14.101], [-3.068, 3.538, 12.43], [-7.669, 6.187, 12.435], [-1.534, 0.876, 12.444], [-6.137, 3.542, 12.44], [-1.525, 6.193, 12.442], [-6.137, 8.853, 12.438], [-4.594, 6.197, 12.439], [-1.529, 4.418, 12.432], [-6.133, 7.08, 12.441], [-7.67, 4.422, 12.439], [-4.599, 4.432, 12.432], [-7.668, 9.734, 12.442], [-3.076, 1.766, 12.436], [-3.065, 7.082, 12.445], [-7.668, 7.968, 10.693], [-4.602, 7.97, 10.694], [-6.135, 5.314, 10.693], [-3.065, 5.315, 10.693], [-4.604, 2.658, 10.693], [-1.536, 2.653, 10.693], [-0.0, -0.001, 10.695], [-3.068, 3.542, 8.992], [-7.669, 6.199, 8.992], [-1.534, 0.886, 8.992], [-6.135, 3.542, 8.992], [-1.534, 6.199, 8.992], [-6.135, 8.855, 8.992], [-4.601, 6.199, 8.992], [-1.534, 4.428, 8.992], [-6.135, 7.084, 8.992], [-7.669, 4.428, 8.992], [-4.601, 4.428, 8.992], [-7.669, 9.741, 8.992], [-3.068, 1.771, 8.992], [-3.068, 7.084, 8.992], [-7.663, 7.968, 7.206], [-4.595, 7.968, 7.206], [-6.129, 5.312, 7.206], [-3.062, 5.312, 7.206], [-4.595, 2.655, 7.206], [-1.528, 2.655, 7.206], [-7.663, 2.655, 7.206], [-3.066, 3.537, 5.5], [-7.667, 6.194, 5.5], [-1.532, 0.88, 5.5], [-6.133, 3.537, 5.5], [-1.532, 6.194, 5.5], [-6.133, 8.85, 5.5], [-4.599, 6.194, 5.5], [-1.519, 4.431, 5.5], [-6.12, 7.087, 5.5], [-7.654, 4.431, 5.5], [-4.586, 4.431, 5.5], [-7.654, 9.744, 5.5], [-3.053, 1.774, 5.5], [-3.053, 7.087, 5.5], [-15.195, 17.641, 16.77], [-13.149, 12.662, 16.863], [-12.837, 15.705, 16.935], [-12.327, 18.778, 16.781], [-10.338, 13.916, 16.901], [-17.63, 19.574, 16.797], [-15.631, 14.572, 16.777], [-14.555, 15.992, 19.469], [-14.085, 19.013, 19.455], [-12.12, 14.09, 19.502], [-11.681, 17.129, 19.47], [-9.715, 12.193, 19.458], [-16.938, 17.909, 19.467], [-14.964, 12.962, 19.454], [-15.192, 17.638, 22.113], [-13.22, 12.705, 22.113], [-12.782, 15.741, 22.113], [-12.343, 18.777, 22.113], [-10.371, 13.843, 22.113], [-17.602, 19.536, 22.113], [-15.63, 14.602, 22.113], [-14.534, 15.994, 24.676], [-14.096, 19.03, 24.676], [-12.124, 14.096, 24.676], [-11.686, 17.132, 24.676], [-9.714, 12.199, 24.676], [-16.945, 17.891, 24.676], [-14.973, 12.958, 24.676]]}, "structure_relaxed_by_DFT": {"cell_angstrom": [[-1.534, 7.97, 0.0], [-7.669, 2.657, 0.0], [0.0, 0.0, 30.175]], "elements": ["Mg", "Mg", "Mg", "Mg", "Mg", "Mg", "Mg", "B", "B", "B", "B", "B", "B", "B", "B", "B", "B", "B", "B", "B", "B", "Mg", "Mg", "Mg", "Mg", "Mg", "Mg", "Mg", "B", "B", "B", "B", "B", "B", "B", "B", "B", "B", "B", "B", "B", "B", "Mg", "Mg", "Mg", "Mg", "Mg", "Mg", "Mg", "B", "B", "B", "B", "B", "B", "B", "B", "B", "B", "B", "B", "B", "B", "Mg", "Mg", "Mg", "Mg", "Mg", "Mg", "Mg", "Mg", "Mg", "Mg", "Mg", "Mg", "Mg", "Mg", "Mg", "Mg", "Mg", "Mg", "Mg", "Mg", "Mg", "Mg", "Mg", "Mg", "Mg", "Mg", "Mg", "Mg"], "positions_angstrom": [[-7.657, 7.945, 14.131], [-4.614, 7.98, 14.136], [-6.127, 5.328, 14.133], [-3.035, 5.329, 14.107], [-4.629, 2.687, 14.12], [-1.555, 2.627, 14.113], [-9.195, 10.626, 14.141], [-3.067, 3.545, 12.487], [-7.668, 6.198, 12.487], [-1.531, 0.888, 12.488], [-6.134, 3.545, 12.49], [-1.531, 6.202, 12.487], [-6.136, 8.86, 12.487], [-4.596, 6.202, 12.486], [-1.534, 4.427, 12.489], [-6.137, 7.086, 12.492], [-7.673, 4.43, 12.486], [-4.601, 4.432, 12.488], [-7.668, 9.743, 12.485], [-3.073, 1.773, 12.49], [-3.068, 7.084, 12.484], [-7.669, 7.971, 10.731], [-4.601, 7.971, 10.731], [-6.135, 5.314, 10.731], [-3.068, 5.313, 10.729], [-4.599, 2.658, 10.729], [-1.533, 2.66, 10.729], [0.001, 0.001, 10.73], [-3.068, 3.542, 8.992], [-7.669, 6.199, 8.992], [-1.534, 0.886, 8.992], [-6.135, 3.542, 8.992], [-1.534, 6.199, 8.992], [-6.135, 8.855, 8.992], [-4.601, 6.199, 8.992], [-1.534, 4.428, 8.992], [-6.135, 7.084, 8.992], [-7.669, 4.428, 8.992], [-4.601, 4.428, 8.992], [-7.669, 9.741, 8.992], [-3.068, 1.771, 8.992], [-3.068, 7.084, 8.992], [-7.663, 7.968, 7.206], [-4.595, 7.968, 7.206], [-6.129, 5.312, 7.206], [-3.062, 5.312, 7.206], [-4.595, 2.655, 7.206], [-1.528, 2.655, 7.206], [-7.663, 2.655, 7.206], [-3.066, 3.537, 5.5], [-7.667, 6.194, 5.5], [-1.532, 0.88, 5.5], [-6.133, 3.537, 5.5], [-1.532, 6.194, 5.5], [-6.133, 8.85, 5.5], [-4.599, 6.194, 5.5], [-1.519, 4.431, 5.5], [-6.12, 7.087, 5.5], [-7.654, 4.431, 5.5], [-4.586, 4.431, 5.5], [-7.654, 9.744, 5.5], [-3.053, 1.774, 5.5], [-3.053, 7.087, 5.5], [-15.205, 17.647, 16.815], [-13.155, 12.665, 16.893], [-12.846, 15.711, 16.933], [-12.333, 18.786, 16.825], [-10.346, 13.918, 16.914], [-17.641, 19.575, 16.844], [-15.632, 14.571, 16.821], [-14.56, 15.992, 19.455], [-14.092, 19.012, 19.451], [-12.126, 14.09, 19.48], [-11.69, 17.128, 19.452], [-9.721, 12.192, 19.441], [-16.944, 17.906, 19.458], [-14.97, 12.961, 19.442], [-15.184, 17.637, 22.058], [-13.212, 12.703, 22.058], [-12.774, 15.739, 22.058], [-12.335, 18.775, 22.058], [-10.363, 13.842, 22.058], [-17.594, 19.534, 22.058], [-15.622, 14.601, 22.058], [-14.526, 15.992, 24.621], [-14.088, 19.028, 24.621], [-12.116, 14.095, 24.621], [-11.678, 17.131, 24.621], [-9.706, 12.197, 24.621], [-16.937, 17.89, 24.621], [-14.965, 12.956, 24.621]]}, "work_of_adhesion_is_capped": "The calculated work to part is larger than the metal's own work of cohesion, so the work of adhesion is the latter. The work to part is the interface's, and a margin of under about 0.1 J/m² doesn't settle which would break first.", "run_times": ["search of a film's placings with PET-MAD (91 atoms): 41 s on 16 vCPUs (Intel Xeon).", "r²SCAN+rVV10 relaxation of a slab, 5 runs (28 to 91 atoms): 38 to 134 s each on 16 vCPUs (AMD EPYC, Intel Xeon)."]}